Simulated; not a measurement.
{"formula": "Ti2Fe2RuIrAl2", "space_group": "P-4m2", "property": "orbital make-up of the electronic states", "method": {"name": "r²SCAN, with Löwdin's projections of the states", "program": "our DFT code", "known_error": "In our tests on 61 crystals, our DFT code and VASP agreed within 0.05 eV on a centre and 1 point on a share nine times in ten, but another choice of orbitals often changes a share by 10 to 60% of itself, and typically moves a centre by 0.1 eV, or by 0.3 for an early metal's d and 0.7 for a metal's p."}, "notes": ["Our DFT code projects the states on free atoms' orbitals, made orthogonal by Löwdin's method, and our own script averages over energy, so counts and shares are approximate.", "The values leave out spin–orbit coupling.", "The remaining notes are on the crystal's structure and ground state.", "r²SCAN puts the magnetic metals Cr, Fe and Co too low in energy beside many of their compounds, so one that has been made can seem unstable, most of all where that element is among its competing phases.", "r²SCAN can give a metal moments that are too large, or that the real one lacks, and can choose the wrong order."], "caution": "The crystal's structure or ground state is in some doubt; see the notes after the results.", "values": {"filled_shells": null, "shares_at_the_fermi_level_percent": null}, "structure": {"cell": {"a": 4.216, "c": 5.952}, "sites": [["Ti", "2g", 0, 0.5, 0.2416], ["Fe", "1a", 0, 0, 0], ["Fe", "1c", 0.5, 0.5, 0.5], ["Ru", "1b", 0.5, 0.5, 0], ["Ir", "1d", 0, 0, 0.5], ["Al", "2g", 0, 0.5, 0.7537]], "relaxed_in": "r²SCAN", "starting_structure": "a calculated one from the Open Quantum Materials Database"}, "ground_state": {"method": "r²SCAN", "program": "our DFT code", "energy_above_hull_meV_per_atom": 37, "magnetic_order": "ferrimagnetic"}, "notes_on_the_results": {"notes": ["A run for this analysis departs from the ground state's: a moment differs by 0.17 μB. So one of the two isn't converged, or they are in different states. For that reason its figures, which follow, don't count as the crystal's values. Filled states per atom, of the shells that this analysis covers, with their centre, and in brackets their mean energies around the 10% and the 90% mark: Ti 3d, 2.8 electrons at −2.19 eV (−4.83 to −0.59); Fe 3d, 7.0 electrons at −1.41 eV (−3.47 to −0.38); Ru 4d, 7.5 electrons at −2.52 eV (−4.35 to −0.86); Ir 5d, 8.1 electrons at −3.35 eV (−5.04 to −1.44); Al 3p, 2.4 electrons at −3.25 eV (−5.72 to −0.71). Energies are from the Fermi level, and states are counted down to −12 eV, or −17 for Ti 3d and Al 3p. A shell may have gaps between its marks, and a little weight in a distant band can pull either one far out.", "A run for this analysis departs from the ground state's: a moment differs by 0.17 μB. So one of the two isn't converged, or they are in different states. For that reason its figures, which follow, don't count as the crystal's values. States at the Fermi level, per eV and per atom of each element: Ti 3d 0.133, Fe 3d 0.899, Ru 4d 0.313, Ir 5d 0.136 and Al 3p 0.057. So the states there are 9% Ti 3d, 64% Fe 3d, 11% Ru 4d, 5% Ir 5d, 4% Al 3p and 7% in other orbitals. All the states, of both spins, per eV and atom: 0.352 at the Fermi level. Below it they average 0.682 over 0.3 eV and 1.306 over 1.5 eV, and above it 0.367 and 0.345. Within 1.5 eV of the Fermi level, and averaged over about 0.1 eV, that density is highest (1.91) at −0.80 eV, and stays above half of that from −1.58 to −0.33 eV, which reaches beyond those 1.5 eV. It is lowest (0.093) at +0.50 eV.", "The remaining notes are on the crystal's structure and ground state.", "In its magnetic order, a distortion strains the crystal by up to 0.3% and shifts atoms by up to 0.04 Å, which is averaged out in the structure that is given."]}, "run_times": {"this_property": ["Our DFT code, r²SCAN single point with density of states, 2 runs (32 atoms, 11×11×11 k-mesh for the density of states, spin-polarised): 21 min (6×6×6 k-mesh) and 56 min (9×9×9 k-mesh) on 16 vCPUs (AMD EPYC)."]}}